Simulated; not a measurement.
{"formula": "Ca2OBrF", "space_group": "C2/m", "property": "relaxed structure and formation energy", "method": {"name": "r²SCAN", "program": "dft", "known_error": "On oxides and halides in our tests, it missed measured formation enthalpies by 0.07 eV per atom and volumes by 1% on average. Its competing phases and elements may have used any of our builds. Put on one zero, their energies agreed within 0.13 meV per atom in nine of ten, but about one magnetic run in fifty ended in another state."}, "notes": ["A learned potential took the relaxation's first steps, and DFT finished it. No distortion of lower symmetry was looked for, except any that an order of spins or orbitals brings, so the crystal may be unstable against one.", "The hull is built from a list of measured and predicted phases of these elements, in the same method. Most of those were relaxed by a learned potential and then loosely by DFT, which in a few left the potential's cell as it was.", "A label such as Ca1 counts that element's sites, in the structure's order.", "The formation energy is relative to fcc Ca, O₂ molecules, solid Br₂ and F₂ molecules.", "Our list of phases has no other structure of this formula, so none was compared.", "The gap in r²SCAN is typically 20 to 30% too narrow, by our tests."], "values": {"formation_energy_eV_per_atom": -3.209, "energy_above_hull_meV_per_atom": 60, "cohesive_energy_eV_per_atom": 5.05, "band_gap_eV": 4.34, "gap_is_direct": false, "least_direct_gap_eV": 4.4, "density_g_per_cm3": 3.31, "volume_Å3_per_atom": 19.59, "magnetic_order": "none", "dimensions_of_bonding": 3, "is_polar": false, "nearest_neighbours_Å": {"Ca–O": 2.12, "Ca–F": 2.29, "Ca–Br": 3.06}, "neighbours": {"Ca1": "1 O at 2.12 Å, 2 F at 2.29 Å and 3 Br at 3.06 Å", "Ca2": "3 O (2 at 2.26 and 1 at 2.27 Å), 2 F at 2.39 and 2.57 Å and 2 Br at 3.25 Å", "O": "4 Ca (1 at 2.12, 2 at 2.26 and 1 at 2.27 Å)", "Br": "5 Ca (3 at 3.06 and 2 at 3.25 Å)", "F": "4 Ca (2 at 2.29, 1 at 2.39 and 1 at 2.57 Å)"}, "shortest_distances_of_other_pairs_Å": {"Ca–Ca": 3.32}, "lowest_mixture_of_other_formulas": [{"formula": "CaBrF", "space_group": "P4/nmm", "share_of_atoms": 0.6, "formation_energy_eV_per_atom": -3.303, "structure_is_by_analogy": true}, {"formula": "CaO", "space_group": "Fm-3m", "share_of_atoms": 0.4, "formation_energy_eV_per_atom": -3.219, "structure_is_from": "the Materials Project"}], "energy_above_that_mixture_meV_per_atom": 60}, "structure": {"cell": {"a": 13.013, "b": 3.936, "c": 9.512, "beta": 126.49}, "sites": [["Ca", "4i", 0.0585, 0, 0.3001], ["Ca", "4i", 0.3221, 0, 0.9426], ["O", "4i", 0.137, 0, 0.9175], ["Br", "4i", 0.3283, 0, 0.3953], ["F", "4i", 0.4357, 0, 0.8172]], "relaxed_in": "r²SCAN", "before_relaxation": {"source": "a calculated one from the Alexandria database", "space_group": "C2/m", "cell": {"a": 13.248, "b": 3.962, "c": 9.7, "beta": 127.18}, "sites": [["Ca", "4i", 0.0599, 0, 0.2988], ["Ca", "4i", 0.3204, 0, 0.9422], ["O", "4i", 0.1369, 0, 0.9171], ["Br", "4i", 0.3301, 0, 0.3998], ["F", "4i", 0.4334, 0, 0.817]]}}, "notes_on_the_results": {"notes": ["Through its 1 O, 3 Br and 2 F, Ca1 shares edges with 9 Ca, and corners with 3 Ca (Ca–O/Br–Ca 133 to 174°). Through its 3 O, 2 Br and 2 F, Ca2 shares edges with 10 Ca, and corners with 3 Ca.", "No moments survive from a start with parallel spins.", "The band gap is indirect, from a point near k = (1, 0.38, 0) to Γ. The least direct gap lies at Γ. Here k is in the reciprocal axes of the conventional cell."]}, "run_times": {"relaxation_and_ground_state": ["The learned potential PET-MAD, first guess at the structure, which DFT may not use (10 atoms): 12 s on 4 vCPUs (AMD EPYC).", "r²SCAN single point, 2 runs (10 atoms): 13 s (48 k-points, spin-polarised) and 13 s (200 k-points) on 4 vCPUs (Intel Xeon).", "r²SCAN relaxation (10 atoms, 48 k-points, 5 steps): 24 s on 4 vCPUs (Intel Xeon).", "r²SCAN single point with band energies (10 atoms, 48 k-points, bands at 115 k-points): 6 s on 16 vCPUs (AMD EPYC).", "r²SCAN single point with band energies, 2 runs (10 atoms, 48 k-points): 8 s (bands at 15 k-points) and 18 s (bands at 29 k-points) on 4 vCPUs (Intel Xeon).", "Together these used 7.5 vCPU-minutes."]}}